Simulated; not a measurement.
{"formula": "Tl4Tb3TmS8", "space_group": "R-3m", "property": "band gap", "method": {"name": "HSE06, without phonons or spin–orbit coupling, but for the values that name the coupling", "program": "our DFT code", "known_error": "In our tests on six semiconductors with 4f electrons in the core, HSE06's gap was narrower than the measured one, mostly an edge of absorption, by 0.35 eV on average and by up to 0.6."}, "notes": ["Whether the gap is direct is left open, since the calculated cell is nearly 4 copies of a smaller one, whose bands it folds together.", "Real 4f levels can lie within the gap, and absorb light below it.", "The remaining notes are on the crystal's structure and ground state.", "Tb and Tm are calculated as trivalent, with their 4f electrons held in the core, so those moments and levels are left out. Their PAW files are pslibrary's, regenerated with an added f projector that was set by agreement with VASP.", "Tm's empty 4f level may really lie below the conduction band, and narrow the gap.", "The ground state's values with spin–orbit coupling are our DFT code's without it, plus the changes that VASP finds in r²SCAN, since our DFT code can't add it with our PAW files that hold 4f electrons in the core."], "caution": "The crystal's structure or ground state is in some doubt; see the notes after the results.", "values": {"band_gap_eV": 2.01, "gap_type": null, "least_direct_gap_eV": null, "band_gap_with_spin_orbit_eV": 1.87}, "structure": {"cell": {"a": 7.971, "c": 22.375}, "sites": [["Tl", "3a", 0, 0, 0], ["Tl", "9e", 0.5, 0, 0], ["Tb", "9d", 0.5, 0, 0.5], ["Tm", "3b", 0, 0, 0.5], ["S", "6c", 0, 0, 0.2338], ["S", "18h", 0.1645, 0.8355, 0.5665]], "relaxed_in": "r²SCAN+rVV10", "starting_structure": "a calculated one from the Alexandria database"}, "ground_state": {"method": "r²SCAN+rVV10", "program": "our DFT code", "energy_above_hull_meV_per_atom": 1, "band_gap_eV": 1.68, "band_gap_with_spin_orbit_eV": 1.54, "magnetic_order_without_4f_moments": "none"}, "notes_on_the_results": {"notes": ["The gap with spin–orbit coupling is HSE06's, less the 0.14 eV that the coupling takes from the gap in VASP's r²SCAN on this structure. That is only an estimate, and may be too wide, since VASP's band edges weren't searched for. The coupling can't be added in our DFT code, since our PAW files with 4f electrons in the core are only scalar-relativistic.", "The remaining notes are on the crystal's structure and ground state.", "The ground state's band edges weren't searched for again with spin–orbit coupling, so its gap with that may be too wide."]}, "run_times": {"this_property": ["Our DFT code, HSE06 single point with band energies (16 atoms, 25 k-points, bands at 1 k-point): 95 s on 16 vCPUs (Intel Xeon)."]}}